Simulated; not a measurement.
{"formula": "Li2CaGeCl6", "space_group": "C2/c", "property": "electric field gradients and quadrupole couplings", "method": {"name": "r²SCAN+rVV10", "program": "dft", "known_error": "In our tests on 74 crystals, 83 quadrupole couplings of various elements lay typically 10% from the measured ones, and within 25% four times in five, though small ones can be far off."}, "notes": ["The gradients are for atoms at rest. Vzz is the tensor's principal value of largest size. A coupling is the size of eQVzz/h, for the isotope's tabulated quadrupole moment Q (Stone, IAEA, INDC(NDS)-0833, 2021). A site's number counts its element's sites in the structure's order.", "The remaining notes are on the crystal's structure and ground state.", "The gap of a halide in r²SCAN+rVV10 is typically 25 to 35% too narrow, by our tests."], "caution": "Some of these results are doubtful; see the notes after them.", "values": {"sites": {"Li": {"Vzz_1e21_V_per_m2": -0.045, "asymmetry": 0.08, "isotope": "7Li", "quadrupole_coupling_size_MHz": 0.043, "highest_NQR_line_MHz": 0.022}, "Ca": {"Vzz_1e21_V_per_m2": 0.67, "asymmetry": 0.05, "isotope": "43Ca", "quadrupole_coupling_size_MHz": 0.657, "highest_NQR_line_MHz": 0.141}, "Ge": {"Vzz_1e21_V_per_m2": -3.54, "asymmetry": 0.8, "isotope": "73Ge", "quadrupole_coupling_size_MHz": 16.8, "highest_NQR_line_MHz": 2.64}, "Cl1": {"Vzz_1e21_V_per_m2": 6.17, "asymmetry": 0.92, "Vzz_axis": "at 51° to its shortest bond (to Li)", "isotope": "35Cl", "quadrupole_coupling_size_MHz": 12.2, "highest_NQR_line_MHz": 6.91}, "Cl2": {"Vzz_1e21_V_per_m2": -1.52, "asymmetry": 0.88, "Vzz_axis": "at 83° to its shortest bond (to Li)", "isotope": "35Cl", "quadrupole_coupling_size_MHz": 3.01, "highest_NQR_line_MHz": 1.69}, "Cl3": {"Vzz_1e21_V_per_m2": 11.2, "asymmetry": 0.59, "Vzz_axis": "towards a neighbouring Ge", "isotope": "35Cl", "quadrupole_coupling_size_MHz": 22.2, "highest_NQR_line_MHz": 11.7}}}, "structure": {"cell": {"a": 12.099, "b": 11.809, "c": 6.889, "beta": 99.57}, "sites": [["Li", "8f", 0.1756, 0.087, 0.3203], ["Ca", "4e", 0, 0.4055, 0.25], ["Ge", "4e", 0, 0.7793, 0.25], ["Cl", "8f", 0.1208, 0.24, 0.1132], ["Cl", "8f", 0.1256, 0.4246, 0.6142], ["Cl", "8f", 0.1236, 0.0813, 0.6395]], "relaxed_in": "r²SCAN+rVV10", "starting_structure": "a calculated one from the Alexandria database"}, "ground_state": {"method": "r²SCAN+rVV10", "program": "dft", "energy_above_hull_meV_per_atom": 43, "magnetic_order": "none"}, "notes_on_the_results": {"notes": ["By Löwdin's projections, Cl1's p orbital along the axis of Vzz holds 1.77 electrons, and the two across it 1.90 each on average; Cl2's p orbital along the axis of Vzz holds 1.86 electrons, and the two across it 1.86 each on average; Cl3's p orbital along the axis of Vzz holds 1.69 electrons, and the two across it 1.93 each on average. These counts move charge from anions to cations, so they compare only between sites with like neighbours, and to about 0.03 electron. In our tests such counts followed large changes of a gradient, but not always those of about 10%.", "Where the asymmetry is near 1, Vzz's sign and axis say little."]}, "run_times": {"this_property": ["r²SCAN+rVV10 single point with electric field gradients (20 atoms, 90 k-points): 12 s on 16 vCPUs (Intel Xeon).", "r²SCAN+rVV10 single point (20 atoms, 90 k-points): 19 s on 16 vCPUs (Intel Xeon).", "Together these used 8.3 vCPU-minutes."]}}